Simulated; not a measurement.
{"defect": "interstitial H", "place": "1.5 Å into the amorphous SiO₂ from interface 1, the Ga face, (0001), of GaN under SiO₂", "stack": "SiO₂ on the polar faces of GaN", "series": ["interstitial H in a stack of SiO₂ on the polar faces of GaN, by its depth at interface 1, the Ga face, (0001), of GaN under SiO₂"], "model": "The clean cell has 266 atoms and is 11.5 × 11.5 Å in the plane. It repeats 12 Å of GaN and 13 Å of amorphous SiO₂, with no vacuum. In the plane the GaN has r²SCAN's lattice constant (a = 3.184 Å). The film is one small, fully bonded network of about 2.3 g/cm³, which stands in for the glass. Interface 1 has 12 Ga–O bonds to the film. Interface 2 has seven N–Si and four N–Ga bonds to the film, with four Ga atoms in the film beside it. Both faces' bonding was chosen by counting electrons, to fill every bond and to offset the crystal's polarisation. The cell has one threefold Ga atom and three threefold O atoms. The cell is one of 48 networks that were annealed by switching bonds under a model of springs, with six H atoms on chosen sorts of site. The learned potential PET-MAD relaxed the lowest, and r²SCAN chose among eight for a low energy, a clean gap, a small field in the channel and a usual density. The cell was aged until 47 anneals and pushes with PET-MAD proposed nothing that r²SCAN put 0.01 eV lower. r²SCAN then relaxed its atoms and its period. A real interface has many local structures, and this is only one.", "method": "Plane-wave PAW DFT in our DFT code, with waves that fade out about a cutoff of 510 eV and end at 561, the one k-point (¼, ¼, ¼) and 0.01 eV of Gaussian smearing. The meta-GGA r²SCAN and the screened hybrid HSE06 each relaxed all the atoms, at a fixed lattice. The learned potential PET-MAD, which knows no charge, relaxed 70 starts near this site and proposed 24 forms. Rough neutral single points, and then the relaxed states' orbitals, suggested which charges could be stable with the Fermi level between about -1.0 and 4.8 eV on HSE06's scale below. No charge past ±4 was tried, nor past ±2 in a cell that differs from the clean one only by an O atom or an added H. r²SCAN relaxed the likeliest forms, and some that were built by rule, with the charge +1, 0 or −1. In each charge that it held, it also relaxed any new form among the lowest two that another learned potential found from those forms and 32 or more distortions. That search had two rounds, whose starts and forms are counted together, repeats included. The second had more and other distortions, and handed up to twice as many forms to r²SCAN. HSE06 relaxed the lowest of them and further starts, with the charge +1, 0 or −1. Each charge's lowest state was then solved again, in every functional, with a free spin and a search for lower electronic states. A charge counts only if it stays at the defect. Its periodic images are removed by this study's own solution of Komsa and Pasquarello's model, with a Gaussian charge and a fitted dipole between layers of calculated permittivity, lined up at the far atoms. As a check, HSE06 relaxed each state again in a cell of twice the area, without that search. A layer's band edges are calculated apart, in the same functional on a k-mesh, and lined up by the potential at its inner atoms. They are the bulk material's, and lack a thin layer's confinement, though a monolayer's are those of the lone sheet. A crystal's have r²SCAN's shift from spin–orbit coupling, which nothing else has, and a glass's lie in the tails of its bands. No energy has vibrations or temperature.", "known_errors": "Against 10 measured levels of dangling bonds at Si and SiC under SiO₂, HSE06 was 0.58 eV off on average (28% of the gap). That failed our check, as it did no better between like cases than predicting no change. On Si its +1/0 levels were on average 0.31 eV too low (28%), and its 0/−1 levels 0.13 eV too high (12%). On SiC those of a C adatom over a second-layer C, which may not be the measured centre, were 2.01 eV too high (62%). On the hollow site, which was tried afterwards, its +1/0 level was 0.43 eV too low (13%), and its 0/−1 level 0.92 eV too high (28%). Against 46 measured levels of main-group defects in bulk crystals, placed in the middle of such stacks' channels, HSE06 gave a value for 43, and was 0.13 eV off on average (7% of the gap). That missed our marks, but beat predicting no change between like cases. Against 24 measured levels of transition metals placed likewise, HSE06 was 0.18 eV off on average (13% of the gap). That passed our check. Against 9 measured levels in insulators, which are less surely assigned, HSE06 gave a value for 7, and was 0.54 eV off on average (8% of the insulator's calculated gap), mostly too low. That missed our marks, but beat predicting no change between like cases. Against 36 measured valence offsets at insulators, HSE06 was 0.73 eV off on average (36% of their size), mostly too low. That missed our marks, but beat predicting no change between like cases. HSE06's isotropic hyperfine couplings were a median of 22% from 9 measured ones. That missed our marks, but beat predicting no change between like cases. This stack's HSE06 barrier for holes from GaN into amorphous SiO₂, at its (0001) face, is 1.16 eV (53%) under the median of 4 laboratories' measurements, which span 1.4 eV. This stack's HSE06 barrier for holes from GaN into amorphous SiO₂, at its (000-1) face, is 1.60 eV (60%) under the median of 2 laboratories' measurements, which span 1.1 eV. This stack's HSE06 barrier for electrons from GaN into amorphous SiO₂, at its (0001) face, is 0.31 eV (11%) over one laboratory's measurement. This stack's HSE06 barrier for electrons from GaN into amorphous SiO₂, at its (000-1) face, is 1.10 eV (52%) over one laboratory's measurement. A 4×4 k-mesh moved r²SCAN's formation energies of seven defects by up to 0.03 eV (about 1%) in a stack on Si that is 12 Å wide, and a Si vacancy's by 0.18 eV (about 5%) in one of 11 Å. The search for forms had one round unless the method says two, and it can miss a lower one, above all in a glass. After one round, a harder search put some charge over 0.1 eV lower in r²SCAN in 18 of 70 random defects, by 0.55 eV on average (19% of those formation energies) and up to 1.3. After two, a third round did so in 8 of 50 others, by 0.47 eV on average (23% of those formation energies) and up to 1.0. A state with fewer than two unpaired electrons had our DFT code's light search for lower electronic states, and its standard one lowered none of 180 such states. In 139 defects, VASP's r²SCAN levels on the same structures differed by 0.02 eV on average (0.8% of the first layer's HSE06 gap).", "notes": ["In HSE06's charge 0 the H is no atom or hydride, but still a proton on an anion, and each electron beyond charge +1 lies on the stack's own atoms beside it.", "The defect may have further levels in its own layer's wider gap, since a charge whose orbital lies in the bands of GaN can't be kept on it here."], "conventions": "Edges, levels and orbitals count from each functional's own valence edge of GaN, where that layer comes nearest to the defect. A formation energy has the Fermi level there, and exchanges atoms with H₂ molecules. Atoms keep their numbers in the clean stack. The near atoms' places count from the defect's centre, with z across the layers. Each is at its periodic image nearest that, so a bond may cross the cell's edge. An IAO charge is an atom's charge in our DFT code's intrinsic atomic orbitals. A distortion includes any shift of whole layers against each other, which so small a cell can exaggerate.", "band_edges_eV": {"HSE06": {"GaN": {"valence": 0.0, "conduction": 3.21}, "amorphous SiO₂": {"valence": -1.04, "conduction": 6.43}}, "HISS": {"GaN": {"valence": 0.0, "conduction": 4.06}, "amorphous SiO₂": {"valence": -1.33, "conduction": 7.21}}, "TASK": {"GaN": {"valence": 0.0, "conduction": 3.11}, "amorphous SiO₂": {"valence": -0.92, "conduction": 7.57}}, "r²SCAN": {"GaN": {"valence": 0.0, "conduction": 2.36}, "amorphous SiO₂": {"valence": -0.76, "conduction": 5.6}}, "G₀W₀ from HSE06, in the bulk crystal, on HSE06's scale, with no like correction to the defect's levels": {"known_error": "G₀W₀'s edges aren't shown to be better than the hybrids'. It has no vertex terms or vibrations, its gap of Si is 1.41 eV, or 26% over the 1.12 measured at room temperature, and a start from r²SCAN made seven crystals' gaps 6 to 15% narrower.", "GaN": {"valence": -0.8, "conduction": 3.11}}}, "lowest held charges as the Fermi level rises through the gap of GaN": {"HSE06": ["+1", "−1"], "HISS": ["+1", "−1"], "TASK": ["+1", "−1"], "r²SCAN": ["+1", "−1"]}, "charge_transition_levels": [{"charges": "+1/0", "eV": {"HSE06": 2.97, "HISS": 3.45, "TASK": 2.37, "r²SCAN": 2.28}, "against GaN": {"in the gap": ["HSE06", "HISS", "TASK", "r²SCAN"]}, "in_HSE06": {"both_charges_can_be_the_lowest": false, "mass_weighted_distortion_angstrom_root_u": 4.3, "from the edges of GaN, eV": {"over_valence": 2.97, "under_conduction": 0.24}, "from the edges of amorphous SiO₂, eV": {"over_valence": 4.02, "under_conduction": 3.45}, "at the fixed atoms of charge 0": {"vertical_level_eV": 1.72, "relaxation_energy_eV": 1.26}, "eV in a cell of twice the area": 2.97}}, {"charges": "+1/−1", "eV": {"HSE06": 2.54, "HISS": 2.98, "TASK": 1.86, "r²SCAN": 1.88}, "against GaN": {"in the gap": ["HSE06", "HISS", "TASK", "r²SCAN"]}, "in_HSE06": {"both_charges_can_be_the_lowest": true, "mass_weighted_distortion_angstrom_root_u": 5.8, "note": "The two charges differ in their bonds, so the distortion and any relaxation energy include that rebonding, which may have a barrier.", "from the edges of GaN, eV": {"over_valence": 2.54, "under_conduction": 0.67}, "from the edges of amorphous SiO₂, eV": {"over_valence": 3.59, "under_conduction": 3.88}, "eV in a cell of twice the area": 2.53}}, {"charges": "0/−1", "eV": {"HSE06": 2.12, "HISS": 2.5, "TASK": 1.36, "r²SCAN": 1.48}, "against GaN": {"in the gap": ["HSE06", "HISS", "TASK", "r²SCAN"]}, "in_HSE06": {"both_charges_can_be_the_lowest": false, "mass_weighted_distortion_angstrom_root_u": 3.9, "note": "The two charges differ in their bonds, so the distortion and any relaxation energy include that rebonding, which may have a barrier.", "from the edges of GaN, eV": {"over_valence": 2.12, "under_conduction": 1.1}, "from the edges of amorphous SiO₂, eV": {"over_valence": 3.16, "under_conduction": 4.31}, "eV in a cell of twice the area": 2.09}}], "U = E(q+1) + E(q−1) − 2E(q), in eV, by q": {"0": {"HSE06": -0.86, "HISS": -0.95, "TASK": -1.01, "r²SCAN": -0.8}}, "charge_states": [{"charge": "+1", "formation_energy_eV": {"HSE06": -2.66, "HISS": -3.17, "r²SCAN": -2.0}, "in_HSE06": {"net_spin_moment_mu_B": 0, "atoms": [{"atom": "H267", "bonds_angstrom": {"O153": 0.978}, "iao_charge": 0.43}, {"atom": "Ga136", "bonds_angstrom": {"N129": 1.877, "N122": 1.877, "N121": 1.895}, "bond_angles_degrees": [115.8, 117.5, 120.9], "iao_charge": 0.96, "iao_charge_in_the_clean_stack": 0.96}, {"atom": "O153", "bonds_angstrom": {"H267": 0.978, "Si185": 1.725, "Ga150": 2.025}, "bond_angles_degrees": [114.8, 118.4, 118.7], "iao_charge": -0.75, "iao_charge_in_the_clean_stack": -0.81}], "new_bonds_angstrom": {"O153–H267": 0.98}, "broken_bonds_angstrom": {"Ga136–O153": 3.12}, "largest_move_of_a_host_atom_angstrom": {"within 5 Å": 0.64, "beyond": 0.32}, "included_correction_for_periodic_images_eV": 0.13, "near_atoms_angstrom": {"H267": [0.06, 0.07, -0.01], "O153": [-0.55, 0.69, -0.46], "O154": [1.91, -0.86, -0.25], "Si185": [-1.63, 1.64, 0.5], "Ga150": [-1.25, 0.2, -2.29], "Ga142": [1.82, -0.61, -2.06], "O243": [-2.6, 0.5, 1.07], "N135": [0.04, -1.16, -2.71], "O228": [-0.73, 2.44, 1.56], "O235": [-0.41, -0.77, 2.91], "Si178": [2.9, -1.17, 1.01], "O223": [2.07, -1.07, 2.36], "O238": [-2.31, 2.61, -0.54], "N129": [-0.89, 1.98, -2.93], "N121": [2.24, 1.24, -2.67], "Ga136": [0.86, 2.54, -2.55], "O241": [-3.37, -1.7, -0.25], "N122": [1.23, 4.36, -2.83]}}, "change of HSE06's formation energy in a cell of twice the area, eV": 0.05, "higher_forms_without_the_electronic_search": {"r²SCAN": [{"eV_higher": 0.13, "net_spin_moment_mu_B": 0, "new_bonds_angstrom": {"O154–H267": 0.99}, "broken_bonds_angstrom": {"Ga136–O153": 3.01}}, {"eV_higher": 0.21, "net_spin_moment_mu_B": 0, "new_bonds_angstrom": {"O153–H267": 0.98}, "broken_bonds_angstrom": {"Ga150–O153": 2.88}}, {"eV_higher": 1.05, "net_spin_moment_mu_B": 0, "new_bonds_angstrom": {"O263–H267": 0.97}, "broken_bonds_angstrom": {"Ga136–O153": 2.86}}]}}, {"charge": "0", "formation_energy_eV": {"HSE06": 0.31, "HISS": 0.29, "r²SCAN": 0.27}, "in_HSE06": {"net_spin_moment_mu_B": 1, "atoms": [{"atom": "H267", "bonds_angstrom": {"O153": 0.975}, "iao_charge": 0.43}, {"atom": "Ga136", "bonds_angstrom": {"N122": 1.982, "N129": 1.999, "N121": 2.023}, "bond_angles_degrees": [105.2, 105.8, 110.8], "iao_charge": 0.59, "iao_charge_in_the_clean_stack": 0.96}, {"atom": "O153", "bonds_angstrom": {"H267": 0.975, "Si185": 1.714, "Ga150": 2.005}, "bond_angles_degrees": [116.4, 120.0, 120.8], "iao_charge": -0.74, "iao_charge_in_the_clean_stack": -0.81}], "new_bonds_angstrom": {"O153–H267": 0.97}, "broken_bonds_angstrom": {"Ga136–O153": 3.01}, "largest_move_of_a_host_atom_angstrom": {"within 5 Å": 0.78, "beyond": 0.37}, "hirshfeld_spins": {"Ga136": 0.52, "N122": 0.08}, "hyperfine_couplings_MHz": [{"atom": "Ga136", "isotope": "Ga-69", "isotropic": 3256.9, "principal_values": [3158.3, 3160.3, 3452.0]}, {"atom": "N122", "isotope": "N-14", "isotropic": 41.7, "principal_values": [37.7, 37.9, 49.5]}, {"atom": "N121", "isotope": "N-14", "isotropic": 43.0, "principal_values": [39.8, 39.9, 49.3]}, {"atom": "N129", "isotope": "N-14", "isotropic": 28.0, "principal_values": [25.1, 25.2, 33.5]}], "localised_orbitals": [{"eV": 2.22, "spin": "up", "filling": 1.0, "share_on_the_near_atoms": 0.72, "largest_shares": {"Ga136": 0.5, "N122": 0.09, "N121": 0.08}}], "included_correction_for_periodic_images_eV": 0.0, "near_atoms_angstrom": {"H267": [0.0, 0.0, 0.0], "O153": [-0.65, 0.59, -0.43], "O154": [1.89, -0.9, -0.26], "Si185": [-1.66, 1.61, 0.5], "Ga150": [-1.23, 0.23, -2.31], "Ga142": [1.83, -0.58, -2.08], "O243": [-2.66, 0.51, 1.12], "N135": [0.04, -1.15, -2.73], "O228": [-0.76, 2.41, 1.56], "O235": [-0.44, -0.78, 2.91], "Si178": [2.88, -1.18, 0.99], "O223": [2.04, -1.08, 2.35], "Ga136": [0.87, 2.6, -2.09], "O238": [-2.35, 2.57, -0.54], "N129": [-0.85, 2.0, -2.91], "N121": [2.25, 1.24, -2.69], "O241": [-3.37, -1.72, -0.24], "N122": [1.25, 4.38, -2.86]}}, "change of HSE06's formation energy in a cell of twice the area, eV": 0.04, "higher_forms_without_the_electronic_search": {"r²SCAN": [{"eV_higher": 0.2, "net_spin_moment_mu_B": 1, "new_bonds_angstrom": {"O154–H267": 0.99}, "broken_bonds_angstrom": {"Ga136–O153": 2.97}}, {"eV_higher": 1.35, "net_spin_moment_mu_B": 1, "new_bonds_angstrom": {"Ga136–H267": 1.55}, "broken_bonds_angstrom": {"Ga136–O153": 2.92}}]}}, {"charge": "−1", "formation_energy_eV": {"HSE06": 2.43, "HISS": 2.79, "r²SCAN": 1.76}, "in_HSE06": {"net_spin_moment_mu_B": 0, "atoms": [{"atom": "H267", "bonds_angstrom": {"Ga136": 1.542}, "iao_charge": -0.12}, {"atom": "Ga136", "bonds_angstrom": {"H267": 1.542, "N129": 1.971, "N122": 1.997, "N121": 2.013}, "bond_angles_degrees": [104.6, 105.0, 105.8, 109.6, 111.2, 120.3], "iao_charge": 0.67, "iao_charge_in_the_clean_stack": 0.96}, {"atom": "O153", "bonds_angstrom": {"Si185": 1.616, "Ga150": 1.817}, "bond_angles_degrees": [118.5], "iao_charge": -0.87, "iao_charge_in_the_clean_stack": -0.81}], "new_bonds_angstrom": {"Ga136–H267": 1.54}, "broken_bonds_angstrom": {"Ga136–O153": 2.99}, "largest_move_of_a_host_atom_angstrom": {"within 5 Å": 0.79, "beyond": 0.36}, "included_correction_for_periodic_images_eV": 0.13, "near_atoms_angstrom": {"O153": [-0.72, 0.58, -0.51], "Si185": [-1.63, 1.56, 0.4], "O154": [2.07, -1.0, -0.33], "Ga150": [-1.24, 0.25, -2.22], "Ga142": [1.79, -0.57, -2.06], "O228": [-0.76, 2.38, 1.52], "O243": [-2.7, 0.55, 1.1], "N135": [0.03, -1.14, -2.75], "H267": [0.91, 2.81, -0.56], "O235": [-0.43, -0.79, 2.95], "O223": [2.05, -1.15, 2.33], "Si178": [2.93, -1.22, 0.99], "Ga136": [0.84, 2.59, -2.09], "O238": [-2.4, 2.65, -0.51], "N129": [-0.85, 2.02, -2.93], "N121": [2.22, 1.26, -2.7], "O241": [-3.39, -1.72, -0.24], "N122": [1.24, 4.38, -2.88]}}, "change of HSE06's formation energy in a cell of twice the area, eV": 0.02, "higher_forms_without_the_electronic_search": {"r²SCAN": [{"eV_higher": 0.46, "net_spin_moment_mu_B": 0, "new_bonds_angstrom": {"Ga137–H267": 1.53}, "broken_bonds_angstrom": {"Ga137–O151": 2.59}}, {"eV_higher": 1.15, "net_spin_moment_mu_B": 0, "new_bonds_angstrom": {"Ga150–H267": 1.51}, "broken_bonds_angstrom": {"Ga150–O153": 2.95}}, {"eV_higher": 1.19, "net_spin_moment_mu_B": 0, "new_bonds_angstrom": {"Ga142–H267": 1.54, "Ga144–O154": 1.87, "Ga150–O243": 2.26}, "broken_bonds_angstrom": {"Ga137–O151": 2.64, "Ga142–O154": 2.6, "Ga150–O153": 3.19}}, {"eV_higher": 1.43, "net_spin_moment_mu_B": 0, "new_bonds_angstrom": {"O153–H267": 0.98}, "broken_bonds_angstrom": {"Ga136–O153": 3.01}}, {"eV_higher": 3.61, "net_spin_moment_mu_B": 0, "new_bonds_angstrom": {"Si178–H267": 1.54}}]}}], "agreement_of_the_functionals": {"formation_energies_of_one_sign": "3 of 3"}, "run_times": ["r²SCAN relaxation in our DFT code, 26 runs (266 to 267 atoms): 59 to 1,077 s each on 16 vCPUs (AMD EPYC, AMD EPYC 9755, Intel Xeon, Intel Xeon 6975P-C).", "search of the defect's forms with the learned potential PET-MAD, 2 runs (267 atoms): 390 to 446 s each on 16 vCPUs (AMD EPYC).", "r²SCAN single point with a search for lower states in our DFT code, 4 runs (266 to 267 atoms): 203 to 788 s each on 16 vCPUs (AMD EPYC, Intel Xeon, Intel Xeon 6975P-C).", "r²SCAN rough single points on the proposed forms in our DFT code, 6 runs (267 atoms): 113 to 206 s each on 16 vCPUs (AMD EPYC, AMD EPYC 9755, Intel Xeon, Intel Xeon 6975P-C).", "relaxations with a learned potential, and not DFT, 6 runs (267 atoms): 8 to 15 s each on one shared H100.", "HSE06 relaxation in our DFT code, 3 runs (266 to 267 atoms): 371 to 732 s each on 16 vCPUs (AMD EPYC, AMD EPYC 9755).", "HSE06 single point with a search for lower states in our DFT code (266 atoms): 41 s on one H200.", "HSE06 relaxation in our DFT code (267 atoms): 426 s on 32 vCPUs (AMD EPYC).", "HSE06 single point with a search for lower states in our DFT code, 5 runs (267 atoms): 753 to 1,387 s each on 32 vCPUs (AMD EPYC, AMD EPYC 9755).", "HISS single point with a search for lower states in our DFT code, 3 runs (267 atoms): 745 to 1,494 s each on 32 vCPUs (AMD EPYC, Intel Xeon).", "HISS single point with a search for lower states in our DFT code (266 atoms): 93 s on one H200.", "TASK single point with a search for lower states in our DFT code, 4 runs (266 to 267 atoms): 142 to 898 s each on 16 vCPUs (AMD EPYC, Intel Xeon).", "HSE06 relaxation in our DFT code (532 atoms): 36 s on one H200.", "HSE06 relaxation in our DFT code, 3 runs (533 atoms): 39 to 101 s each on one H100."]}